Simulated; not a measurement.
{"formula": "Eu2Si5N8", "space_group": "Pmn2_1", "property": "phonon spectrum", "method": {"name": "harmonic phonons by finite displacements in r²SCAN", "program": "Our DFT code for the forces and phonopy 4.13 for the interpolation, with our own scripts for the force constants and sums", "known_error": "In our tests of r²SCAN, 11 of 136 crystals with a measured structure had an imaginary mode, and in 7 crystals whose lowest mode was at 20i to 73i cm⁻¹, VASP's lay within 9 cm⁻¹ of it."}, "notes": ["The force constants are from frozen waves at 8 distinct wavevectors, on a superlattice that is at least 11 Å across.", "The LO–TO splitting is from Born charges and ε∞ found by perturbation theory in our DFT code with PBEsol+U, on the crystal as relaxed in PBEsol+U, with a U of 8.8 eV on Eu, so the longitudinal modes and the highest frequency are less sure than the rest.", "The optical frequencies at Γ are without the shift of the longitudinal modes.", "The zone's boundary is listed only where a wave doubles the cell.", "The dispersion's lines are in the reciprocal axes of the conventional cell, and run from Γ up to the wave that doubles the primitive cell. A point with * is interpolated, which is least sure for the lowest branches, and can make a real mode imaginary. At ζ = 0 the longitudinal modes have their shift for that direction. A mode with * that lies below the lowest calculated one may be the interpolation's own error.", "A negative frequency is an imaginary one.", "Wavevectors q are in the reciprocal axes of the conventional cell.", "The remaining notes are on the crystal's structure and ground state.", "r²SCAN can make the volume of a compound of divalent Eu 5% too small.", "r²SCAN puts europium's filled 4f states too high, so the real gap may be much wider than r²SCAN's.", "r²SCAN can choose the wrong magnetic order, or give one to a crystal that really has none."], "caution": "Some of these results are doubtful; see the notes after them.", "values": {"has_imaginary_modes": true, "most_imaginary_frequency_cm-1": -19, "most_imaginary_at": "Γ", "highest_frequency_cm-1": 1156, "optical_frequencies_at_gamma_cm-1": [-19, 60, 71, 75, 85, 88, 89, 103, 105, 110, 113, 115, 116, 142, 184, 188, 208, 218, 231, 268, 271, 282, 288, 308, 320, 331, 334, 341, 350, 353, 360, 365, 377, 385, 386, 387, 400, 409, 418, 420, 452, 455, 461, 468, 485, 494, 501, 546, 560, 569, 590, 605, 635, 648, 656, 693, 700, 716, 722, 723, 732, 751, 753, 780, 809, 813, 813, 813, 831, 834, 868, 894, 897, 899, 904, 931, 938, 960, 984, 998, 999, 1008, 1051, 1083, 1110, 1119, 1143], "highest_longitudinal_frequency_at_gamma_cm-1": 1156, "frequencies_at_zone_boundary_cm-1": {"q = (0, 1/2, 0)": [6, 30, 53, 55, 84, 87, 87, 92, 97, 103, 104, 115, 115, 120, 120, 148, 156, 179, 207, 211, 212, 222, 233, 259, 263, 265, 274, 296, 297, 302, 344, 351, 368, 371, 374, 381, 389, 399, 400, 412, 416, 444, 445, 448, 453, 463, 469, 482, 511, 519, 531, 534, 562, 586, 618, 621, 649, 662, 697, 710, 722, 723, 724, 728, 753, 775, 780, 809, 813, 813, 814, 831, 836, 867, 893, 895, 896, 910, 942, 947, 965, 988, 998, 999, 1041, 1082, 1083, 1114, 1147, 1153], "q = (0, 1/2, 1/2)": [33, 33, 62, 62, 86, 86, 88, 88, 98, 98, 102, 102, 105, 105, 163, 163, 167, 167, 194, 194, 216, 216, 244, 244, 275, 275, 292, 292, 319, 319, 331, 331, 359, 359, 385, 385, 396, 396, 410, 410, 416, 416, 441, 441, 446, 446, 469, 469, 520, 520, 544, 544, 614, 614, 619, 619, 631, 631, 679, 679, 723, 723, 733, 733, 768, 768, 797, 797, 812, 812, 833, 833, 862, 862, 884, 884, 896, 896, 943, 943, 980, 980, 999, 999, 1049, 1049, 1114, 1114, 1138, 1138], "q = (0, 0, 1/2)": [38, 38, 62, 62, 74, 74, 83, 83, 98, 98, 104, 104, 111, 111, 139, 139, 163, 163, 210, 210, 210, 210, 245, 245, 281, 281, 317, 317, 330, 330, 346, 346, 348, 348, 382, 382, 386, 386, 404, 404, 407, 407, 441, 441, 451, 451, 482, 482, 502, 502, 566, 566, 600, 600, 620, 620, 631, 631, 697, 697, 723, 723, 729, 729, 751, 751, 797, 797, 812, 812, 832, 832, 879, 879, 896, 896, 900, 900, 937, 937, 979, 979, 999, 999, 1028, 1028, 1110, 1110, 1134, 1134], "q = (1/2, 0, 0)": [54, 54, 66, 66, 75, 75, 88, 88, 102, 102, 118, 118, 133, 133, 169, 169, 194, 194, 207, 207, 274, 274, 288, 288, 312, 312, 324, 324, 343, 343, 354, 354, 367, 367, 380, 380, 390, 390, 419, 419, 434, 434, 436, 436, 459, 459, 476, 476, 504, 504, 545, 545, 579, 579, 600, 600, 623, 623, 635, 635, 701, 701, 718, 718, 782, 782, 802, 802, 813, 813, 855, 855, 861, 861, 917, 917, 925, 925, 952, 952, 969, 969, 997, 997, 1048, 1048, 1097, 1097, 1123, 1123], "q = (1/2, 1/2, 0)": [54, 54, 66, 66, 80, 80, 92, 92, 104, 104, 113, 113, 150, 150, 169, 169, 189, 189, 233, 233, 255, 255, 283, 283, 298, 298, 314, 314, 326, 326, 342, 342, 358, 358, 372, 372, 410, 410, 432, 432, 435, 435, 466, 466, 472, 472, 478, 478, 511, 511, 538, 538, 557, 557, 586, 586, 615, 615, 631, 631, 708, 708, 733, 733, 790, 790, 802, 802, 814, 814, 854, 854, 862, 862, 906, 906, 923, 923, 931, 931, 972, 972, 1023, 1023, 1050, 1050, 1096, 1096, 1126, 1126], "q = (1/2, 0, 1/2)": [58, 58, 70, 70, 73, 73, 94, 94, 98, 98, 105, 105, 125, 125, 175, 175, 188, 188, 220, 220, 257, 257, 278, 278, 305, 305, 329, 329, 346, 346, 356, 356, 375, 375, 390, 390, 405, 405, 420, 420, 426, 426, 440, 440, 459, 459, 477, 477, 487, 487, 544, 544, 589, 589, 599, 599, 621, 621, 632, 632, 703, 703, 715, 715, 785, 785, 801, 801, 810, 810, 853, 853, 866, 866, 917, 917, 918, 918, 960, 960, 967, 967, 1001, 1001, 1035, 1035, 1110, 1110, 1118, 1118], "q = (1/2, 1/2, 1/2)": [60, 60, 75, 75, 81, 81, 90, 90, 102, 102, 110, 110, 145, 145, 180, 180, 205, 205, 231, 231, 251, 251, 260, 260, 275, 275, 293, 293, 333, 333, 358, 358, 380, 380, 394, 394, 413, 413, 437, 437, 441, 441, 448, 448, 455, 455, 484, 484, 512, 512, 534, 534, 556, 556, 590, 590, 616, 616, 631, 631, 707, 707, 727, 727, 793, 793, 803, 803, 812, 812, 855, 855, 865, 865, 909, 909, 916, 916, 934, 934, 970, 970, 1033, 1033, 1034, 1034, 1107, 1107, 1119, 1119]}, "dispersion_cm-1": {"(ζ, 0, 0)": {"ζ = 0": [-19, 0, 0, 0, 60, 71, 85, 88, 89, 92, 105, 107, 110, 115, 116, 124, 142, 188, 207, 208, 218, 231, 268, 271, 282, 288, 308, 320, 331, 334, 343, 350, 353, 360, 365, 379, 386, 386, 387, 400, 409, 418, 420, 452, 455, 468, 485, 491, 494, 501, 546, 560, 569, 590, 605, 635, 648, 656, 693, 700, 716, 722, 732, 734, 751, 753, 781, 809, 813, 813, 823, 834, 868, 894, 896, 899, 904, 931, 935, 938, 960, 984, 999, 1008, 1029, 1051, 1083, 1110, 1119, 1143], "ζ = 1/4*": [41, 46, 53, 59, 72, 73, 86, 92, 96, 99, 112, 115, 117, 123, 139, 147, 182, 191, 194, 224, 242, 258, 272, 285, 297, 304, 318, 323, 329, 337, 338, 351, 359, 365, 367, 381, 388, 397, 408, 412, 412, 417, 426, 444, 456, 466, 488, 489, 492, 509, 518, 561, 566, 599, 612, 619, 630, 641, 661, 671, 706, 713, 723, 727, 768, 769, 788, 811, 812, 816, 836, 841, 864, 877, 907, 913, 915, 932, 942, 945, 962, 979, 998, 1002, 1037, 1052, 1086, 1108, 1116, 1136], "ζ = 1/2": [54, 54, 66, 66, 75, 75, 88, 88, 102, 102, 118, 118, 133, 133, 169, 169, 194, 194, 207, 207, 274, 274, 288, 288, 312, 312, 324, 324, 343, 343, 354, 354, 367, 367, 380, 380, 390, 390, 419, 419, 434, 434, 436, 436, 459, 459, 476, 476, 504, 504, 545, 545, 579, 579, 600, 600, 623, 623, 635, 635, 701, 701, 718, 718, 782, 782, 802, 802, 813, 813, 855, 855, 861, 861, 917, 917, 925, 925, 952, 952, 969, 969, 997, 997, 1048, 1048, 1097, 1097, 1123, 1123]}, "(0, ζ, 0)": {"ζ = 0": [-19, 0, 0, 0, 61, 71, 75, 85, 88, 89, 103, 105, 110, 113, 116, 116, 163, 184, 188, 208, 218, 231, 268, 271, 282, 288, 308, 320, 331, 334, 341, 350, 353, 361, 366, 377, 385, 387, 387, 400, 409, 418, 422, 452, 455, 461, 474, 494, 501, 506, 546, 563, 569, 590, 607, 635, 648, 656, 693, 704, 716, 722, 723, 732, 753, 761, 780, 809, 813, 813, 813, 831, 834, 868, 894, 897, 899, 929, 938, 950, 960, 998, 999, 1008, 1008, 1083, 1087, 1118, 1143, 1156], "ζ = 1/8*": [-24, 27, 27, 42, 57, 74, 77, 84, 87, 93, 95, 104, 112, 114, 118, 132, 166, 167, 201, 205, 212, 234, 263, 265, 272, 281, 314, 315, 333, 334, 343, 347, 358, 360, 371, 379, 379, 383, 390, 394, 416, 418, 434, 452, 454, 459, 476, 490, 500, 510, 544, 556, 572, 590, 605, 635, 648, 657, 695, 702, 718, 722, 723, 732, 752, 764, 780, 809, 813, 813, 813, 831, 834, 868, 894, 897, 899, 924, 939, 949, 962, 998, 999, 1000, 1018, 1083, 1087, 1117, 1143, 1155], "ζ = 1/4*": [-13, 42, 43, 50, 73, 82, 83, 83, 86, 92, 98, 105, 113, 115, 124, 141, 163, 177, 183, 206, 217, 239, 245, 252, 265, 275, 301, 309, 322, 327, 342, 356, 363, 367, 371, 375, 382, 384, 395, 396, 416, 432, 446, 452, 453, 456, 474, 490, 495, 519, 536, 548, 571, 588, 604, 634, 648, 660, 696, 702, 721, 723, 723, 730, 752, 769, 780, 809, 813, 813, 813, 831, 835, 868, 894, 896, 897, 917, 940, 948, 964, 994, 998, 999, 1029, 1083, 1085, 1116, 1145, 1155], "ζ = 1/2": [6, 30, 53, 55, 84, 87, 87, 92, 97, 103, 104, 115, 115, 120, 120, 148, 156, 179, 207, 211, 212, 222, 233, 259, 263, 265, 274, 296, 297, 302, 344, 351, 368, 371, 374, 381, 389, 399, 400, 412, 416, 444, 445, 448, 453, 463, 469, 482, 511, 519, 531, 534, 562, 586, 618, 621, 649, 662, 697, 710, 722, 723, 724, 728, 753, 775, 780, 809, 813, 813, 814, 831, 836, 867, 893, 895, 896, 910, 942, 947, 965, 988, 998, 999, 1041, 1082, 1083, 1114, 1147, 1153]}, "(0, 0, ζ)": {"ζ = 0": [-19, 0, 0, 0, 60, 71, 75, 85, 89, 96, 103, 105, 112, 113, 115, 130, 142, 184, 188, 210, 218, 231, 270, 271, 288, 297, 308, 320, 331, 337, 341, 350, 353, 360, 365, 377, 385, 386, 387, 401, 410, 418, 420, 452, 455, 461, 468, 485, 494, 533, 546, 560, 572, 590, 605, 635, 648, 662, 696, 700, 719, 722, 723, 732, 751, 753, 780, 809, 813, 813, 831, 834, 865, 894, 895, 897, 899, 904, 931, 944, 976, 984, 998, 999, 1008, 1051, 1110, 1119, 1119, 1143], "ζ = 1/4*": [18, 33, 39, 57, 65, 73, 79, 84, 92, 98, 107, 107, 108, 111, 116, 146, 147, 172, 192, 194, 223, 226, 260, 274, 286, 286, 312, 320, 321, 332, 338, 346, 349, 364, 365, 381, 388, 389, 390, 396, 419, 421, 432, 446, 450, 458, 462, 492, 493, 522, 551, 572, 574, 599, 613, 625, 640, 651, 695, 700, 722, 723, 725, 731, 751, 752, 786, 806, 812, 813, 831, 833, 869, 890, 894, 896, 896, 905, 932, 942, 977, 982, 999, 999, 1014, 1044, 1108, 1115, 1125, 1141], "ζ = 1/2": [38, 38, 62, 62, 74, 74, 83, 83, 98, 98, 104, 104, 111, 111, 139, 139, 163, 163, 210, 210, 210, 210, 245, 245, 281, 281, 317, 317, 330, 330, 346, 346, 348, 348, 382, 382, 386, 386, 404, 404, 407, 407, 441, 441, 451, 451, 482, 482, 502, 502, 566, 566, 600, 600, 620, 620, 631, 631, 697, 697, 723, 723, 729, 729, 751, 751, 797, 797, 812, 812, 832, 832, 879, 879, 896, 896, 900, 900, 937, 937, 979, 979, 999, 999, 1028, 1028, 1110, 1110, 1134, 1134]}}, "density_of_states": {"bin_width_cm-1": 100, "percent_of_modes": [10, 10, 9, 13, 12, 6, 6, 8, 9, 8, 5, 4], "percent_imaginary": "<0.1"}, "mean_frequency_cm-1": null, "zero_point_energy_meV_per_atom": null, "vibrational_entropy_J_per_K_mol_atoms": null, "isochoric_heat_capacity_J_per_K_mol_atoms": null}, "structure": {"cell": {"a": 5.696, "b": 6.81, "c": 9.323}, "sites": [["Eu", "2a", 0, 0.1123, 0], ["Eu", "2a", 0, 0.1235, 0.362], ["Si", "2a", 0, 0.5797, 0.905], ["Si", "2a", 0, 0.5978, 0.463], ["Si", "2a", 0, 0.9451, 0.6879], ["Si", "4b", 0.2482, 0.6664, 0.1826], ["N", "2a", 0, 0.4143, 0.5925], ["N", "2a", 0, 0.5749, 0.0938], ["N", "2a", 0, 0.8105, 0.8443], ["N", "2a", 0, 0.8274, 0.5257], ["N", "4b", 0.2486, 0.0867, 0.6943], ["N", "4b", 0.2496, 0.556, 0.3545]], "relaxed_in": "r²SCAN", "starting_structure": "a measured one from the Crystallography Open Database"}, "ground_state": {"method": "r²SCAN", "program": "our DFT code", "energy_above_hull_meV_per_atom": 0, "magnetic_order": "ferromagnetic", "kind_of_order_is_decided_in_this_method": false}, "notes_on_the_results": {"notes": ["There are imaginary modes at 1 of the 8 wavevectors that were calculated. The lowest calculated mode is 19i cm⁻¹ at Γ. It has 66% of its kinetic energy on Eu and 32% on N, and moves the atoms mostly along a. N moves furthest. So the crystal would probably distort at 0 K, unless zero-point motion prevents it. Heat can make such a structure stable, which harmonic phonons can't show.", "The sums over the modes don't count as values, since they need every mode to be real. With every imaginary mode taken as a real one of the same size, the sums over the zone give a mean frequency of 519 cm⁻¹, a zero-point energy of 96.6 meV per atom, and at 298 K an entropy of 15.3 and a heat capacity of 15.3 J/(K·mol of atoms). The lowest gap in the spectrum runs from 737 to 751 cm⁻¹.", "The forces are those of its calculated ferromagnetic order at 0 K.", "The remaining notes are on the crystal's structure and ground state.", "The magnetic order is undecided, since the lowest states are too close to rank with confidence."]}, "run_times": {"this_property": ["Our DFT code, r²SCAN single point, 228 runs (spin-polarised): from 59 s (30 atoms, 192 k-points) to 5.4 min (60 atoms, 96 k-points) on 16 vCPUs (AMD EPYC), summing to 12 h.", "Our DFT code, PBEsol+U single point (30 atoms, 36 k-points, spin-polarised): 40 s on 4 vCPUs (AMD EPYC).", "Our DFT code, PBEsol+U single point (30 atoms, 120 k-points, spin-polarised): 25 s on 16 vCPUs (AMD EPYC).", "Our DFT code, PBEsol+U relaxation (30 atoms, 36 k-points, spin-polarised, 6 steps): 26 s on 16 vCPUs (AMD EPYC).", "Our DFT code, PBEsol+U single point with band energies, 2 runs (30 atoms, 120 k-points, spin-polarised): 30 s (bands at 13 k-points) and 57 s (bands at 56 k-points) on 16 vCPUs (AMD EPYC).", "Our DFT code, PBEsol+U DFPT permittivity and Born charges with their ground state (30 atoms, 54 k-points, further k-points of its own for the field's response, spin-polarised): 74 s on 16 vCPUs (AMD EPYC).", "phonopy, phonon spectrum and thermal properties from given force constants (30 atoms): 7 s on 4 vCPUs (AMD EPYC).", "phonopy, phonon density of states from given force constants (30 atoms): 3 s on 4 vCPUs (AMD EPYC).", "phonopy, phonon dispersion from given force constants (30 atoms): 2 s on 4 vCPUs (AMD EPYC).", "Together these used 200 vCPU-hours."]}}